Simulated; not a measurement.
{"formula": "Mg2MnTaN4", "space_group": "P2/m", "property": "electric field gradients and quadrupole couplings", "method": {"name": "r²SCAN", "program": "dft", "known_error": "In our tests on 74 crystals, none a known magnet or with a U, 83 quadrupole couplings lay typically 10% from the measured ones, but small ones can be far off, and in four salts with nearly degenerate d orbitals Fe's Mössbauer splittings were mostly 1.6 to 3 times too large."}, "notes": ["The gradients are for atoms at rest. Vzz is the tensor's principal value of largest size. A coupling is the size of eQVzz/h, for the isotope's tabulated quadrupole moment Q (Stone, IAEA, INDC(NDS)-0833, 2021). A site's number counts its element's sites in the structure's order.", "Spin–orbit coupling is left out, which can move the gradients at and beside Ta. In our tests it moved some heavy elements' by next to nothing, and Bi's in Bi₂Se₃ by over half.", "The gradients are those of the magnetic state, whose order, uneven filling of the orbitals or slight distortion can give a site a gradient or an asymmetry that the structure's symmetry forbids. Where it makes a site's atoms differ, the largest is given. An NQR line leaves out the hyperfine field of that order, which would split it.", "The remaining notes are on the crystal's structure and ground state.", "r²SCAN can give a metal moments that are too large, or that the real one lacks, and can choose the wrong order."], "caution": "The crystal's structure or ground state is in some doubt; see the notes after the results.", "values": {"sites": {"Mg1": {"Vzz_1e21_V_per_m2": -1.39, "asymmetry": 0.03, "isotope": "25Mg", "quadrupole_coupling_size_MHz": 6.69, "highest_NQR_line_MHz": 2.01}, "Mg2": {"Vzz_1e21_V_per_m2": 0.49, "asymmetry": 0.09, "isotope": "25Mg", "quadrupole_coupling_size_MHz": 2.36, "highest_NQR_line_MHz": 0.707}, "Mn": {"Vzz_1e21_V_per_m2": 3.49, "asymmetry": 0.15, "Vzz_axis": "towards a neighbouring N", "isotope": "55Mn", "quadrupole_coupling_size_MHz": 27.8, "highest_NQR_line_MHz": 8.31}, "Ta": {"Vzz_1e21_V_per_m2": -26.6, "asymmetry": 0.01, "isotope": "181Ta", "quadrupole_coupling_size_MHz": 2036, "highest_NQR_line_MHz": 436}, "N1": {"Vzz_1e21_V_per_m2": -3.38, "asymmetry": 0.0, "isotope": "14N", "quadrupole_coupling_size_MHz": 1.67, "highest_NQR_line_MHz": 1.25}, "N2": {"Vzz_1e21_V_per_m2": 1.68, "asymmetry": 0.14, "isotope": "14N", "quadrupole_coupling_size_MHz": 0.831, "highest_NQR_line_MHz": 0.651}}}, "structure": {"cell": {"a": 5.205, "b": 3.095, "c": 5.287, "beta": 107.7}, "sites": [["Mg", "1a", 0, 0, 0], ["Mg", "1e", 0.5, 0.5, 0], ["Mn", "1f", 0, 0.5, 0.5], ["Ta", "1g", 0.5, 0, 0.5], ["N", "2m", 0.2537, 0, 0.7401], ["N", "2n", 0.2539, 0.5, 0.273]], "relaxed_in": "r²SCAN", "starting_structure": "a calculated one from the Alexandria database"}, "ground_state": {"method": "r²SCAN", "program": "dft", "energy_above_hull_meV_per_atom": 64, "magnetic_order": "ferromagnetic"}, "notes_on_the_results": {"notes": ["By Löwdin's projections, Mn's d orbitals hold 5.26 electrons, and dxy + dx²−y² − (dxz + dyz)/2 − dz² is +0.24, with z along the axis of Vzz. These counts move charge from anions to cations, so they compare only between sites with like neighbours, and to about 0.03 electron. A positive imbalance makes Vzz more positive, but uneven p orbitals, which aren't counted, often outweigh it.", "At Mg1, Mg2, Ta, N1 and N2, a coarser mesh of k-points may change the gradient by up to a quarter, or by 0.04 × 10²¹ V/m² where it is small.", "The remaining notes are on the crystal's structure and ground state.", "Without a U, r²SCAN may turn an insulating nitride with moments into a metal: in our tests HSE06 opened a gap of over 0.3 eV in 12 of 40 such metals."]}, "run_times": {"this_property": ["r²SCAN single point with electric field gradients, 2 runs (8 atoms, spin-polarised): 59 s (2,420 k-points) and 2.0 min (4,732 k-points) on 16 vCPUs (AMD EPYC).", "r²SCAN single point (8 atoms, 1,024 k-points, spin-polarised): 30 s on 16 vCPUs (AMD EPYC).", "Together these used 55 vCPU-minutes."]}}